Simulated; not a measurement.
{"formula": "Y3ScO6", "space_group": "Ia-3", "property": "Seebeck coefficient against doping and temperature", "of": {"carriers": "holes"}, "method": {"name": "Boltzmann equation at a constant relaxation time, on r²SCAN's bands with spin–orbit coupling", "program": "The DFT code and BoltzTraP2 26.3.1"}, "notes": ["BoltzTraP2 interpolated the bands from 44 k-points that symmetry leaves distinct, and misses further points near the edges by about 2 meV.", "Each mass is that of one parabolic band with as many holes and the same conductivity or Seebeck coefficient.", "While one sign of carrier conducts, the coefficient depends on how the relaxation time changes with energy, and not on its length. The second set of values has scattering in proportion to the density of states, which in doped crystals missed measurements by more, nearly always falling short, and sometimes had the wrong sign.", "Doping only moves the Fermi level in the static crystal's bands, which is crude at 10²¹ per cm³. Phonon drag and polarons are left out, and whether the crystal can be so doped or so heated isn't calculated.", "The remaining notes are on the crystal's structure and ground state.", "The gap in r²SCAN is typically 20 to 30% too narrow, by our tests."], "caution": "Some of these results are doubtful; see the notes after them.", "structure": {"cell": {"a": 10.421}, "sites": [["Y", "24d", 0.2856, 0, 0.25], ["Sc", "8a", 0, 0, 0], ["O", "48e", 0.0921, 0.1357, 0.6277]], "relaxed_in": "r²SCAN", "starting_structure": "an ordered model of a disordered alloy, made by putting other elements into a structure from the Materials Project or the Crystallography Open Database and relaxing it with the learned potential PET-OMat"}, "values": {"net_doping_per_cm3": [1e+18, 1e+19, 1e+20, 1e+21], "seebeck_coefficient_microvolt_per_K": {"300 K": [763, 564, 366, 169], "600 K": [812, 613, 415, 215], "900 K": [843, 645, 446, 248]}, "seebeck_coefficient_with_scattering_by_density_of_states_microvolt_per_K": {"300 K": [736, 538, 341, 157], "600 K": [808, 609, 411, 215], "900 K": [836, 638, 439, 240]}, "conductivity_over_relaxation_time_1e18_per_ohm_m_s": {"300 K": [0.0051, 0.051, 0.51, 4.6], "600 K": [0.0036, 0.036, 0.36, 3.3], "900 K": [0.0028, 0.028, 0.28, 2.6]}, "fermi_level_below_the_valence_band_top_eV": {"300 K": [-0.18, -0.12, -0.06, 0.01], "600 K": [-0.4, -0.28, -0.16, -0.04], "900 K": [-0.64, -0.46, -0.28, -0.1]}, "conductivity_mass_in_electron_masses": {"300 K": [5.5, 5.5, 5.6, 6.1], "600 K": [7.9, 7.9, 7.9, 8.4], "900 K": [10, 10, 10, 11]}, "seebeck_mass_in_electron_masses": {"300 K": [8.1, 8.0, 8.0, 7.3], "600 K": [5.9, 5.9, 5.8, 5.5], "900 K": [5.0, 5.0, 5.0, 4.8]}, "highest_power_factor_over_relaxation_time_1e10_W_per_m_K2_s": {"300 K": 13, "600 K": 15, "900 K": 16}, "doping_at_that_power_factor_per_cm3": {"300 K": 8e+20, "600 K": 1e+21, "900 K": 1e+21}, "seebeck_coefficient_at_that_power_factor_microvolt_per_K": {"300 K": 186, "600 K": 215, "900 K": 248}, "gap_of_these_bands_eV": 4.32}, "ground_state": {"method": "r²SCAN", "program": "dft", "energy_above_hull_meV_per_atom": 29, "magnetic_order": "none"}, "notes_on_the_results": {"notes": ["The holes are so heavy that they may hop rather than move in bands, which the calculation assumes.", "The bands have a gap of 4.32 eV, against a gap of 4.33 eV without spin–orbit coupling.", "Within 0.3 eV of their top, the valence bands have maxima at Γ (one valley, shared by 2 bands), at Γ (one valley, 0.04 eV lower), at N (one valley, 0.19 eV lower), at H (one valley, 0.21 eV lower) and further off at other points. Valleys with a barrier of under 15 meV between them count as one.", "The highest power factor is sought among the dopings of 10¹⁷ to 10²¹ per cm³ that give the coefficient the carriers' own sign, and leave the Fermi level within 0.5 eV of the gap. At 600 and 900 K it is still rising at one of those limits.", "The remaining notes are on the crystal's structure and ground state.", "The crystal lies 29 meV per atom above another structure of this formula, one built by analogy with a form of Ho₃ScO₆, in space group R-3."], "on_the_method": {"known_error": "In our only tests with gaps over 1 eV in r²SCAN, on three oxides and TiCoSb, whose gaps reach 2.2 eV, it fell short of all 14 measured coefficients, typically by a third."}}, "run_times": {"this_property": ["r²SCAN+SOC single point with band energies, 3 runs (40 atoms, 3×3×3 k-mesh): from 24 s (bands at 8 k-points) to 71 s (bands at 49 k-points) on 16 vCPUs (AMD EPYC), summing to 2.0 min.", "BoltzTraP2, band interpolation and Boltzmann transport (40 atoms, 41 bands, 44 irreducible k-points): 9 s on 4 vCPUs (AMD EPYC).", "BoltzTraP2, band interpolation and search for valleys (40 atoms, 41 bands, 44 irreducible k-points): 2 s on 4 vCPUs (AMD EPYC).", "Together these used 33 vCPU-minutes."]}}